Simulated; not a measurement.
{"formula": "InI", "space_group": "Cmcm", "property": "relaxed structure and ground state", "method": {"name": "r²SCAN0", "program": "dft", "in_general": "The crystal is relaxed with density functional theory in a plane-wave PAW code, using r²SCAN0, a hybrid of r²SCAN with a quarter of exact exchange, with spin. DFT starts from a learned potential's guess (PET-MAD or PET-OMat) where that lies near the starting structure, and from the starting structure too where the guess goes far. A few collinear magnetic orders are tried wherever a moment survives, and the relaxation keeps the starting symmetry unless such an order lowers it. All this is at 0 K, for perfectly ordered crystals, without zero-point energy, spin–orbit coupling, a Hubbard U or long-range dispersion forces. Here r²SCAN relaxes each crystal first and searches its magnetic orders. r²SCAN0 then relaxes it again on a coarser k-mesh, and its energy is corrected to the usual mesh by the change that r²SCAN shows between the two. In HSE06, where we tested it, that leaves an error of about 2 meV per atom in an insulator, and up to 20 in a metal. Where both functionals give a crystal no moments and a gap of over 0.15 eV, and r²SCAN shows that the coarser mesh displaces its structure, that is corrected in the same way.", "caveats": ["Spin–orbit coupling, which is left out, may narrow this gap. In our tests on 207 iodides, pooled over methods from PBE and r²SCAN to hybrids and G₀W₀, it took 0.2 eV off the gap in the median, and up to 0.5."]}, "structure": {"cell": {"a": 4.876, "b": 12.917, "c": 4.85}, "sites": [["In", "4c", 0, 0.1053, 0.25], ["I", "4c", 0, 0.3528, 0.25]], "relaxed_in": "r²SCAN0", "starting_structure": "a measured one from the Crystallography Open Database", "before_relaxation": {"space_group": "Cmcm", "cell": {"a": 4.763, "b": 12.781, "c": 4.909}, "sites": [["In", "4c", 0, 0.1014, 0.25], ["I", "4c", 0, 0.3557, 0.25]]}}, "values": {"volume_Å3_per_atom": 38.19, "density_g_per_cm3": 5.26, "formation_energy_eV_per_atom": -0.592, "band_gap_eV": 2.6, "least_direct_gap_eV": 2.69, "magnetic_order": "none"}, "measured": ["Measured at an unlisted temperature: a = 4.763 Å, b = 12.781 Å and c = 4.909 Å (Meyer and Staffel, Zeitschrift für anorganische und allgemeine Chemie 574, 114, 1989; COD 1541230). The relaxed volume is 2.2% larger. In the measured cell, the relaxed fractional coordinates put every atom within 0.05 Å of its measured place."], "notes_on_the_results": {"notes": ["Relaxed InI: space group Cmcm, 4 atoms in the primitive cell, 38.19 Å³ per atom, 5.26 g/cm³", "Neighbours: In has 5 I (1 at 3.20 and 4 at 3.48 Å) and 2 In at 3.64 Å [2 more I at 4.07 Å]. I has 5 In (1 at 3.20 and 4 at 3.48 Å).", "Formation energy: −0.592 eV per atom, from tetragonal In (space group I4/mmm) and solid I₂ (space group Cmce).", "Magnetism: no moments.", "r²SCAN had relaxed the crystal to 37.83 Å³ per atom.", "Band gap (r²SCAN0): 2.60 eV, indirect, from a point near k = (0.42, 1, 0) to a point near k = (0, 1, 0.34). The least direct gap is 2.69 eV, at a point near k = (0, 1, 0.34). Spin–orbit coupling, which is left out, may narrow this gap. In our tests on 207 iodides, pooled over methods from PBE and r²SCAN to hybrids and G₀W₀, it took 0.2 eV off the gap in the median, and up to 0.5. On this structure r²SCAN's gap is 1.62 eV, and its least direct gap is 1.68 eV. Here k is in the reciprocal axes of the conventional cell."]}, "run_times": {"this_calculation": ["r²SCAN single point, 5 runs (4 atoms): from 4 s (36 k-points) to 15 s (270 k-points) on 4 vCPUs (Intel Xeon), summing to 43 s.", "r²SCAN relaxation, 4 runs (4 atoms): from 21 s (36 k-points, 10 steps) to 78 s (256 k-points, 4 steps) on 4 vCPUs (Intel Xeon), summing to 3.2 min.", "r²SCAN0 relaxation (4 atoms, 36 k-points, 6 steps): 2.4 min on 16 vCPUs (Intel Xeon).", "r²SCAN0 single point (4 atoms, 36 k-points): 26 s on 16 vCPUs (Intel Xeon).", "r²SCAN single point with band energies, 3 runs (4 atoms, 75 k-points): from 4 s (bands at 8 k-points) to 8 s (bands at 98 k-points) on 4 vCPUs (Intel Xeon), summing to 17 s.", "r²SCAN0 single point with band energies (4 atoms, 75 k-points, bands at 6 k-points): 80 s on 16 vCPUs (Intel Xeon).", "Together these used 84 vCPU-minutes."]}}